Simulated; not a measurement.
{"formula": "MoRh2Ir", "space_group": "Ama2", "property": "relaxed structure and formation energy", "method": {"name": "r²SCAN", "program": "dft", "known_error": "On alloys and other crystals with few anions or none in our tests, it missed measured formation enthalpies by 0.05 eV per atom and volumes by 1.5% on average. Its competing phases and elements may have used any of our builds. Put on one zero, their energies agreed within 0.13 meV per atom in nine of ten, but about one magnetic run in fifty ended in another state."}, "notes": ["A learned potential took the relaxation's first steps, and DFT finished it. No distortion of lower symmetry was looked for, except any that an order of spins or orbitals brings, so the crystal may be unstable against one.", "The values with spin–orbit coupling rest on a further run, with no atom moved. All the others leave it out.", "The hull is built from a list of measured and predicted phases of these elements, in the same method. Most of those were relaxed by a learned potential and then loosely by DFT, which in a few left the potential's cell as it was.", "In our tests the cohesive energies of 22 transition metals missed by 0.4 eV per atom on average, and a compound carries its elements' errors in proportion.", "The states at the Fermi level are averaged over about 0.1 eV.", "A label such as Rh1 counts that element's sites, in the structure's order.", "The formation energy is relative to bcc Mo, fcc Rh and fcc Ir.", "Our list of phases has no other structure of this formula, so none was compared."], "values": {"formation_energy_eV_per_atom": -0.305, "energy_above_hull_meV_per_atom": 0, "cohesive_energy_eV_per_atom": 6.21, "band_gap_eV": 0.0, "states_at_fermi_level_per_eV_per_atom": 0.72, "unenhanced_sommerfeld_coefficient_mJ_per_K2_per_mol_of_atoms": 1.71, "density_g_per_cm3": 14.52, "volume_Å3_per_atom": 14.12, "magnetic_order": "none", "formation_energy_with_spin_orbit_eV_per_atom": -0.305, "band_gap_with_spin_orbit_eV": 0.0, "states_at_fermi_level_with_spin_orbit_per_eV_per_atom": 0.72, "dimensions_of_bonding": 3, "is_polar": true, "nearest_neighbours_Å": {"Mo–Rh": 2.68, "Rh–Ir": 2.69}, "neighbours": {"Mo": "8 Rh at 2.68 to 2.75 Å and 4 Ir (2 at 2.70, 1 at 2.73 and 1 at 2.74 Å) [anticuboctahedron]", "Rh1": "4 Ir (2 at 2.69, 1 at 2.73 and 1 at 2.74 Å), 4 Rh (2 at 2.69, 1 at 2.73 and 1 at 2.74 Å) and 4 Mo (2 at 2.70, 1 at 2.73 and 1 at 2.75 Å) [anticuboctahedron]", "Rh2": "4 Mo (2 at 2.68, 1 at 2.73 and 1 at 2.74 Å), 6 Rh at 2.69 to 2.74 Å and 2 Ir at 2.73 and 2.75 Å [anticuboctahedron]", "Ir": "6 Rh at 2.69 to 2.75 Å, 2 Ir at 2.69 Å and 4 Mo (2 at 2.70, 1 at 2.73 and 1 at 2.74 Å) [anticuboctahedron]"}, "shortest_distances_of_other_pairs_Å": {"Mo–Mo": 3.83}, "lowest_mixture_of_other_formulas": [{"formula": "Mo2Rh3Ir3", "space_group": "Amm2", "share_of_atoms": 0.5, "formation_energy_eV_per_atom": -0.323, "structure_is_from": "OQMD"}, {"formula": "Mo2Rh5Ir", "space_group": "Amm2", "share_of_atoms": 0.5, "formation_energy_eV_per_atom": -0.284, "structure_is_from": "OQMD"}], "energy_above_that_mixture_meV_per_atom": -2}, "structure": {"cell": {"a": 4.357, "b": 9.467, "c": 5.479}, "sites": [["Mo", "4b", 0.25, 0.1661, 0], ["Rh", "4b", 0.25, 0.1663, 0.5014], ["Rh", "4b", 0.25, 0.4158, 0.2518], ["Ir", "4b", 0.25, 0.4165, 0.7529]], "relaxed_in": "r²SCAN", "before_relaxation": {"source": "a calculated one from the Open Quantum Materials Database", "space_group": "Ama2", "cell": {"a": 4.39, "b": 9.542, "c": 5.512}, "sites": [["Mo", "4b", 0.25, 0.1666, 0], ["Rh", "4b", 0.25, 0.1666, 0.5001], ["Rh", "4b", 0.25, 0.4166, 0.2501], ["Ir", "4b", 0.25, 0.4167, 0.7504]]}}, "notes_on_the_results": {"notes": ["The relaxed crystal is itself among the listed phases, one from OQMD.", "No lower state came from starting with parallel or opposed spins."]}, "run_times": {"relaxation_and_ground_state": ["The learned potential PET-MAD, first guess at the structure, which DFT may not use (8 atoms): 12 s on 4 vCPUs (AMD EPYC).", "r²SCAN single point, 9 runs (8 atoms): from 11 s (288 k-points, light settings) to 38 s (864 k-points) on 4 vCPUs (AMD EPYC), summing to 3.8 min.", "r²SCAN single point, 2 runs (16 atoms, 144 k-points, spin-polarised, light settings): 14 to 15 s each on 16 vCPUs (AMD EPYC).", "r²SCAN relaxation, 2 runs (8 atoms): 12 s (320 k-points, 5 steps) and 16 s (864 k-points, 4 steps) on 16 vCPUs (AMD EPYC).", "r²SCAN single point with band energies (8 atoms, 441 k-points, bands at 317 k-points): 18 s on 16 vCPUs (AMD EPYC).", "r²SCAN single point with density of states (8 atoms, 189 k-points, 1,512-point k-mesh for the density of states): 36 s on 4 vCPUs (AMD EPYC).", "r²SCAN+SOC single point with density of states (8 atoms, 189 k-points, 1,512-point k-mesh for the density of states): 38 s on 16 vCPUs (AMD EPYC).", "Together these used 48 vCPU-minutes."]}}